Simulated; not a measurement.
{"formula": "Li4CrSbO6", "space_group": "C2", "property": "band gap", "method": {"name": "HSE06, without phonons or spin–orbit coupling, but for the values that name the coupling", "program": "dft", "known_error": "In our tests on 44 magnetic insulators of 3d metals, HSE06 missed the measured gap, mostly an edge of absorption, by 0.7 eV on average, and was usually too wide."}, "notes": ["Whether the gap is direct is judged in the zone of the magnetic cell, which is twice as large as the crystal's primitive cell and folds its bands.", "Excitations within a partly filled d shell can absorb light far below this gap.", "That is with the moments along c, and is only an estimate, since a magnet's band edges may be other states in the two methods.", "The remaining notes are on the crystal's structure and ground state.", "r²SCAN+U can choose the wrong magnetic order, or give one to a crystal that really has none."], "structure": {"cell": {"a": 5.131, "b": 8.875, "c": 5.121, "beta": 109.59}, "sites": [["Li", "2a", 0, 0, 0], ["Li", "2a", 0, 0.3186, 0], ["Li", "2a", 0, 0.6728, 0], ["Li", "2b", 0, 0.1613, 0.5], ["Cr", "2b", 0, 0.8293, 0.5], ["Sb", "2b", 0, 0.4952, 0.5], ["O", "4c", 0.2235, 0.661, 0.7329], ["O", "4c", 0.2455, 0.4857, 0.272], ["O", "4c", 0.2475, 0.8391, 0.2695]], "relaxed_in": "r²SCAN+U (U = 1 eV on Cr)", "starting_structure": "a calculated one from the Open Quantum Materials Database"}, "values": {"band_gap_eV": 4.94, "gap_type": "indirect", "least_direct_gap_eV": 4.99, "band_gap_with_spin_orbit_eV": 4.94, "sizes_of_the_largest_moments_within_atomic_spheres_μB": {"Cr": 2.46}}, "ground_state": {"method": "r²SCAN+U", "program": "dft", "energy_above_hull_meV_per_atom": 0, "band_gap_eV": 3.67, "band_gap_with_spin_orbit_eV": 3.68, "magnetic_order": "antiferromagnetic"}, "notes_on_the_results": {"notes": ["Spin–orbit coupling doesn't change the gap in r²SCAN+U on this structure, and so is taken not to change HSE06's."]}, "run_times": {"this_property": ["HSE06 single point with band energies (24 atoms, 32 k-points, bands at 5 k-points, spin-polarised): 44 s on 16 vCPUs (Intel Xeon 6975P-C)."]}}